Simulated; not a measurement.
{"property": "capture of carriers at a defect's level", "host": "wurtzite AlN", "formula": "AlN", "space_group": "P6_3mc", "defect": "Ge on a site of Al next to S on a site of N", "symbol": "Ge_Al–S_N", "level": "(+2/+1)", "series": ["Capture at the levels of Ge_Al–S_N in wurtzite AlN", "Capture at the (+2/+1) level of Ge_Al in wurtzite AlN, alone and with a neighbouring defect", "Capture at the (+2/+1) level of S_N in wurtzite AlN, alone and with a neighbouring defect"], "method": "Every value is calculated by DFT, and not measured, in our plane-wave PAW DFT code. Each is under its method's name: the screened hybrid HSE06; DD-r²SCAN, which is r²SCAN with a share of 1/ε∞ = 0.236 of unscreened exact exchange; the middle-range hybrid HISS; or plain r²SCAN, whose gap is too narrow. The cell has 160 sites, on r²SCAN's lattice, with one mean-value k-point and smooth cutoffs centred on 480 eV (HSE06 and HISS) and 510 eV (DD-r²SCAN and r²SCAN). Each charge's start came from a search of many sites, shapes and spins in r²SCAN and HSE06, on an earlier build. HSE06 relaxed those starts. To find two states that a downhill path joins, one charge's structure is then given the other charge and relaxed. Each method relaxed both states at those spins, and followed each along the line through the minima, with closed shells kept unpolarised. Lower electronic states were searched for at both minima's structures, and not at the other points. The points take a looser SCF tolerance than the default, which moved a test's energy by under 0.2 meV. Where the carrier leaves its orbital on the defect, the difference of the two curves is extended as a straight line. Levels have Kumagai and Oba's correction (Phys. Rev. B 89, 195205), and count from that method's own band edges. The ions beyond the cell are added, as a second vibration that a point charge displaces, to the relaxation energies, Huang–Rhys factors, light, barriers and cross-sections. Cross-sections follow Alkauskas, Yan and Van de Walle (Phys. Rev. B 90, 075202), on each method's anharmonic curves. All take HSE06's electron–phonon coupling with the bands within 26 meV of the edge, uncorrected for the cell's charge, and a point charge's Sommerfeld factor at HSE06's harmonic mean mass. That analysis is by our own code. There is no spin–orbit coupling, dispersion term, vibrational entropy or narrowing of the gap by vibrations.", "lab_check": {"result": "This kind missed most of the marks that were set before it was compared with measurements. Only its levels passed. The figures are HSE06's, mostly for Si, Ge and GaN, and no gate oxide or silicon nitride was checked.", "levels": "Passed in HSE06 and DD-r²SCAN, and missed in the other two. 55 of 57 were found, and missed by 0.13 eV on average (10% of the gap), and by up to 0.67. DD-r²SCAN's missed by 0.13, HISS's by 0.18 and r²SCAN's by 0.28. Differences within a host missed by 0.14 eV, which is 90% of their mean size, though those over 0.2 eV had the right sign in 93% of pairs. The only three in oxides (Ga₂O₃ and ZnO) were all about 0.4 eV too shallow (34 to 71% of their depth). HSE06's gaps of GaN and AlN are 8% too narrow, and the other hybrids' 5 to 16% too wide. Oxides' gaps may be further off.", "relaxation_energies": "Missed. 20 were too large by 0.17 eV on average (53% of the measured mean), as an offset and not a factor, and the other hybrids' were larger still. In GaN about 0.07 eV of that comes from how the measured ones are defined. Changes within a host were good to 28%, and those over 0.1 eV had the right sign in 96% of pairs. Ten phonon energies were 37% too low, largely as they leave out the ions beyond the cell.", "light": "Missed. All 16 energies were too low, by 0.45 eV on average (17%; DD-r²SCAN's missed by 12% and HISS's by 11%) and by up to 1.3 in ZnO, though changes over 0.2 eV within a host all had the right sign. Ten widths in GaN were within 11% on average, but their order was unreliable.", "cross_sections": "Missed badly. 30 of 44 got a value. The 16 that release under three times their relaxation energy were off by a median factor of 10, and by up to 10⁵. The other 14 were off by a median factor of about 6,000, and by up to 10¹⁰ or more, nearly all too low, as were all 7 at attractive centres.", "barriers": "Missed. The cross-sections' own had a value for only 11, which missed by 0.02 eV on average, or as much as their size. Of the 16 classical barriers on the curves, 8 were under 0.1 eV, and the rest were 0.12 to 2.3 eV. So a high barrier or a small cross-section here doesn't show that the real capture is slow."}, "known_error": "A random sample, of 69 levels of 25 defects, was repeated in HSE06 in a cell about twice as large, at one k-point. In gaps over 2 eV the levels moved by 0.3% of the gap on average, the relaxation energies by 1.5% of their mean and the barriers by 5% of theirs. In narrower gaps those were 1.3%, 7% and 27%, the last mostly in a few cases. Cross-sections typically moved under twofold, but at worst by over 10⁵ (in Ge). By the later, fuller set of those repeats, about one in nine distances between the minima, and one in seven Huang–Rhys factors, moved by 10% or more. Searching 26 crossings in all coordinates changed their barriers by about 20% of their mean, and lowered 5 by over 0.1 eV. In a small cell, VASP's HSE06 repeated 172 sums of the two relaxation energies to 0.3% of their mean in the wider gaps, and to 0.5% in the narrower. In one more it ended in another electronic state, and was 55% higher. A barrier that rests on an extended curve is rough. Searching 61 defects again, with three times the random moves, found a lower state at 7 of their 183 stable charges (4%).", "definitions": "Q is the mass-weighted distance along the straight line from the higher charge's minimum (x = 0) to the lower's (x = 1). A charge's relaxation energy is its energy at the other's structure above its own minimum. Its phonon energy is from the cell's curvature along Q about that minimum, and its Huang–Rhys factor counts the phonons in its relaxation. A barrier on the curves is the least classical energy at which the two states meet, with the carrier at its band's edge. Tunnelling or a crossing off the line can make a real activation energy far lower, and a repulsive centre's field adds to it. Marcus's is (released − λ)²/4λ, for the mean relaxation energy λ, where the two are within twofold. A capture is inverted if it releases more than the final charge's relaxation energy. Light's energies are vertical ones, between the level and that band's edge. They're given where they lie in the gap and both charges keep the carrier on the defect, and don't show that it glows. A width is at half height, for a Gaussian. It takes one vibration along the line for all those in the cell, and so is narrower than they would give wherever soft and stiff ones both take part. A cross-section is for direct capture by many phonons alone, into one final structure, and is the coefficient over √(3kT/m), with the density-of-states mass. It leaves out capture through excited or hydrogen-like states, other vibrations, Auger capture and light, so a real one can be far larger. The carrier is taken to be in its band, though many oxides trap holes by themselves. A host's atom between the sites, with an empty site beside it, has sometimes just swung aside by about 1 Å, with its bonds whole. A small v is a vacancy.", "notes_with_values_in_HSE06_unless_they_name_another_method": ["Some of these results are doubtful; see the notes after them."], "band_gap_eV": {"HSE06": 5.59, "DD-r²SCAN": 6.65, "HISS": 6.62, "r²SCAN": 4.91}, "level_above_valence_band_eV": {"HSE06": 3.9, "DD-r²SCAN": 4.38, "HISS": 4.49, "r²SCAN": 3.23}, "distance_between_the_minima_u½Å": {"HSE06": 3.24, "DD-r²SCAN": 3.21, "HISS": 3.21, "r²SCAN": 3.22}, "longest_move_of_an_atom_Å": {"HSE06": 0.32, "DD-r²SCAN": 0.32, "HISS": 0.33, "r²SCAN": 0.32}, "part_of_each_relaxation_energy_from_ions_beyond_the_cell_eV": 0.2, "states": [{"charge": 2, "net_spin_μB": 0, "structure_in_HSE06": "One Ge lies on a 4-fold site of Al, with 3 N at 1.84 Å and 1 S at 2.19 Å. One S lies on a 4-fold site of N, with 1 Ge at 2.19 Å and 3 Al at 2.23 to 2.30 Å. Those two atoms are 2.19 Å apart.", "relaxation_energy_eV": {"HSE06": 1.53, "DD-r²SCAN": 1.62, "HISS": 1.67, "r²SCAN": 1.5}, "phonon_energy_meV": {"HSE06": 33, "DD-r²SCAN": 35, "HISS": 35, "r²SCAN": 33}, "Huang_Rhys_factor": {"HSE06": 42.0, "DD-r²SCAN": 43.0, "HISS": 44.0, "r²SCAN": 41.0}}, {"charge": 1, "net_spin_μB": 1, "structure_in_HSE06": "One Ge lies 0.59 Å from a 4-fold site of Al, with 3 N at 1.90 to 1.91 Å and 1 S at 2.34 Å. One S lies on a 4-fold site of N, with 3 Al at 2.23 to 2.27 Å and 1 Ge at 2.34 Å. Those two atoms are 2.34 Å apart.", "relaxation_energy_eV": {"HSE06": 1.4, "DD-r²SCAN": 1.59, "HISS": 1.56, "r²SCAN": 1.38}, "phonon_energy_meV": {"HSE06": 36, "DD-r²SCAN": 38, "HISS": 38, "r²SCAN": 36}, "Huang_Rhys_factor": {"HSE06": 35.0, "DD-r²SCAN": 39.0, "HISS": 38.0, "r²SCAN": 35.0}}], "electron_capture": {"reaction": "Ge_Al–S_N(+2) + e⁻ → Ge_Al–S_N(+1)", "centre": "attractive", "energy_released_eV": {"HSE06": 1.7, "DD-r²SCAN": 2.27, "HISS": 2.12, "r²SCAN": 1.67}, "barrier_rests_on_an_extended_curve_in": "HSE06, DD-r²SCAN, HISS and r²SCAN", "barrier_on_the_curves_eV": {"HSE06": 0.0, "DD-r²SCAN": 0.04, "HISS": 0.02, "r²SCAN": 0.0}, "Marcus's_barrier_eV": {"HSE06": 0.01, "DD-r²SCAN": 0.07, "HISS": 0.04, "r²SCAN": 0.01}, "emitted_light_eV": {"HSE06": 0.3, "DD-r²SCAN": 0.68, "HISS": 0.57, "r²SCAN": 0.29}, "absorbed_light_that_frees_the_carrier_eV": {"HSE06": 3.23, "DD-r²SCAN": 3.89, "HISS": 3.79, "r²SCAN": 3.18}, "doubts_on_the_cross_section": "A value over 1.4e-13 cm² passes what s-wave scattering allows at 300 K, so it only shows that the capture is very fast.", "direct_multiphonon_cross_section_at_300_K_cm²": {"HSE06": 2.3e-12, "DD-r²SCAN": 7.7e-13, "HISS": 1.4e-12, "r²SCAN": 2.3e-12}, "its_range_among_the_hybrids_in_decades": 0.5, "in_HSE06": {"coupling_eV_per_u½Å": 0.1, "coupling_taken_at": "Ge_Al–S_N(+1)", "Sommerfeld_factor_at_300_K": 22.0, "coefficient_at_300_K_cm³_per_s": 4.9e-05, "cross_section_cm²": {"150 K": 5.1e-12, "450 K": 1.4e-12}, "its_activation_energy_near_300_K_eV": -0.03}}, "hole_capture": {"reaction": "Ge_Al–S_N(+1) + h⁺ → Ge_Al–S_N(+2)", "centre": "repulsive", "energy_released_eV": {"HSE06": 3.9, "DD-r²SCAN": 4.38, "HISS": 4.49, "r²SCAN": 3.23}, "Marcus's_barrier_eV": {"HSE06": 1.01, "DD-r²SCAN": 1.2, "HISS": 1.29, "r²SCAN": 0.55}, "emitted_light_eV": {"HSE06": 2.36, "DD-r²SCAN": 2.76, "HISS": 2.83, "r²SCAN": 1.73}, "its_width_at_0_K_eV": {"HSE06": 0.58, "DD-r²SCAN": 0.6, "HISS": 0.61, "r²SCAN": 0.57}, "absorbed_light_that_frees_the_carrier_eV": {"HSE06": 5.3, "DD-r²SCAN": 5.97, "HISS": 6.05, "r²SCAN": 4.62}, "direct_multiphonon_cross_section_at_300_K_cm²": {"HSE06": "under 1e-24", "DD-r²SCAN": "under 1e-24", "HISS": "under 1e-24", "r²SCAN": "under 1e-24"}, "in_HSE06": {"coupling_eV_per_u½Å": 0.015, "coupling_taken_at": "Ge_Al–S_N(+1)", "Sommerfeld_factor_at_300_K": 0.0011}}, "agreement_between_methods": {"the_level_lies": {"in the gap's upper half": "HSE06, DD-r²SCAN, HISS and r²SCAN"}, "the_lower_barrier_on_the_curves_is": {"the electron's": "HSE06, DD-r²SCAN, HISS and r²SCAN"}, "the_electron's_capture_is": {"inverted": "HSE06, DD-r²SCAN, HISS and r²SCAN"}, "the_hole's_capture_is": {"inverted": "HSE06, DD-r²SCAN, HISS and r²SCAN"}, "range_of_λ_among_the_hybrids_as_percent_of_its_mean": 9}, "atoms_in_HSE06": {"orbital_that_takes_the_carrier": "By Löwdin's projections at x = 0.5 and one k-point, which can make like atoms differ, it has 33% on Ge1 (mostly p), 11% on N1 (mostly p), 11% on N2 (mostly p) and 8% on N3 (mostly p), and 4% on the half of the atoms that is furthest from the defect.", "bonds_and_near_distances_that_change_most_Å_from_+2_to_+1": ["Ge1–S1 2.188 → 2.343", "N1–Ge1 1.835 → 1.904", "N2–Ge1 1.836 → 1.905", "N3–Ge1 1.845 → 1.911", "Al5–N1 1.943 → 1.883", "Al4–N2 1.940 → 1.881"], "columns": "atom | place at x = 0, in Å from the defect's middle | move to x = 1, in Å | moments at x = 0 and 1, in μB | Bader charges likewise", "nearest_atoms": ["Ge1 | -0.89 -0.52 0.38 | -0.27 -0.15 0.10 | 0.00 0.31 | 2.02 1.48", "S1 | 0.89 0.52 -0.38 | -0.13 -0.08 0.08 | 0.00 0.00 | -1.45 -1.54", "N1 | -2.27 0.49 -0.30 | -0.04 0.10 -0.07 | 0.00 0.12 | -2.17 -2.20", "Al1 | 2.68 -0.55 0.41 | -0.04 0.02 -0.02 | 0.00 0.00 | 2.46 2.46", "Al2 | 0.87 2.60 0.41 | -0.01 -0.05 -0.02 | 0.00 0.00 | 2.46 2.46", "Al3 | 0.87 0.50 -2.68 | -0.01 -0.01 0.11 | 0.00 0.00 | 2.48 2.47", "Al4 | 0.90 -3.11 0.31 | 0.01 0.00 -0.01 | 0.00 0.01 | 2.49 2.49", "Al5 | -2.24 2.33 0.31 | 0.00 0.01 -0.01 | 0.00 0.01 | 2.49 2.49"]}, "curves_in_HSE06": {"columns": "x | Q in u½Å | the cell's energy in eV above its own minimum, of Ge_Al–S_N(+2) | of Ge_Al–S_N(+1). Brackets mark a point that the curve leaves out, as one charge's electrons are changing their state there or before it, and a dash one that wasn't obtained.", "points": ["-1.35 | -4.37 | 2.607 | (3.957)", "-0.99 | -3.23 | 1.405 | (2.777)", "-0.66 | -2.13 | 0.604 | (1.959)", "-0.32 | -1.04 | 0.143 | (1.443)", "0.00 | 0.00 | 0.000 | (1.200)", "0.25 | 0.81 | 0.086 | 0.820", "0.50 | 1.62 | 0.340 | 0.387", "0.75 | 2.43 | 0.759 | 0.100", "1.00 | 3.24 | 1.334 | 0.000", "1.30 | 4.21 | 2.212 | 0.147", "1.60 | 5.19 | 3.300 | 0.601", "1.92 | 6.22 | 4.626 | 1.394", "2.26 | 7.32 | 6.247 | 2.590"]}, "host_crystal": {"primitive_cell_Å": ["3.1071 0.0000 0.0000", "-1.5536 2.6908 0.0000", "0.0000 0.0000 4.9789"], "supercell_matrix": [[-4, 0, 0], [1, -2, 2], [2, 5, 0]], "nearest_image_Å": 12.4, "means_over_directions_in_r²SCAN": {"optical_permittivity": 4.24, "static_permittivity": 8.23, "mean_longitudinal_optical_phonon_meV": 113}, "masses_of_one_band_and_valley_in_HSE06": {"electron": {"density_of_states": 0.3, "harmonic_mean": 0.3}, "hole": {"density_of_states": 1.6, "harmonic_mean": 0.64}}}, "notes_on_the_results": {"notes_with_values_in_HSE06_unless_they_name_another_method": ["Ge_Al–S_N(+1) is never the lowest charge (a negative U), by at least 0.03 eV: +2 and 0 are equal at 3.88 eV from the valence band's edge.", "In the search for starts this pair at +2 lay above its separated parts at every Fermi level, so there it isn't bound, and would last only while they can't move.", "In HSE06, DD-r²SCAN, HISS and r²SCAN the carrier changes its orbital on the defect between the minima. The curves keep to one orbital, so barriers beyond that change are less sure."]}, "run_times": ["HSE06 relaxation and search for lower electronic states in our DFT code, 3 runs (160 atoms): 17 s each on one H100.", "HSE06 in our DFT code: both charges' relaxations, the points of both curves, and the searches for lower electronic states (160 atoms): 149 s on one H100.", "HSE06 relaxation of the perfect supercell, and band edges in the primitive cell, in our DFT code (160 atoms): 16 s on one H200.", "HSE06 electron–phonon couplings with the band edges in our DFT code (160 atoms): 75 s on one H100.", "DD-r²SCAN in our DFT code: both charges' relaxations, the points of both curves, and the searches for lower electronic states (160 atoms): 176 s on one H100.", "DD-r²SCAN relaxation of the perfect supercell, and band edges in the primitive cell, in our DFT code (160 atoms): 17 s on one H200.", "HISS in our DFT code: both charges' relaxations, the points of both curves, and the searches for lower electronic states (160 atoms): 193 s on one H100.", "HISS relaxation of the perfect supercell, and band edges in the primitive cell, in our DFT code (160 atoms): 34 s on one H200.", "r²SCAN in our DFT code: both charges' relaxations, the points of both curves, and the searches for lower electronic states (160 atoms): 505 s on 32 vCPUs (AMD EPYC 9755).", "r²SCAN relaxation of the perfect supercell, and band edges in the primitive cell, in our DFT code (160 atoms): 12 s on one H200."]}